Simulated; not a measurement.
{"formula": "Mg3Si9B36C", "space_group": "R3m", "property": "relaxed structure and formation energy", "method": {"name": "r²SCAN", "program": "dft", "known_error": "On alloys and other crystals with few anions or none in our tests, it missed measured formation enthalpies by 0.05 eV per atom and volumes by 1.5% on average. Its competing phases and elements may have used one too. Put on one zero, their energies agreed within 0.13 meV per atom in nine of ten, but about one magnetic run in fifty ended in another state."}, "notes": ["A learned potential took the relaxation's first steps, and DFT finished it. No distortion of lower symmetry was looked for, except any that an order of spins or orbitals brings, so the crystal may be unstable against one.", "The hull is built from a list of measured and predicted phases of these elements, in the same method. Most of those were relaxed by a learned potential and then loosely by DFT, which in a few left the potential's cell as it was.", "A label such as Si1 counts that element's sites, in the structure's order.", "Our list of phases has no other structure of this formula, so none was compared.", "The relaxed crystal is itself among the listed phases, one from the Materials Project.", "The gap in r²SCAN is typically 20 to 30% too narrow, by our tests."], "structure": {"cell": {"a": 10.084, "c": 16.382}, "sites": [["Mg", "9b", 0.1653, 0.8347, 0], ["Si", "3a", 0, 0, 0.1011], ["Si", "3a", 0, 0, 0.2445], ["Si", "3a", 0, 0, 0.6257], ["Si", "9b", 0.132, 0.868, 0.2769], ["Si", "9b", 0.2027, 0.7973, 0.7303], ["B", "9b", 0.0969, 0.9031, 0.5676], ["B", "9b", 0.1482, 0.8518, 0.4004], ["B", "9b", 0.1901, 0.8099, 0.6062], ["B", "9b", 0.2474, 0.7526, 0.4404], ["B", "18c", 0.0034, 0.1765, 0.8694], ["B", "18c", 0.0084, 0.3035, 0.5539], ["B", "18c", 0.0438, 0.3714, 0.4519], ["B", "18c", 0.1557, 0.4876, 0.1384], ["C", "3a", 0, 0, 0.7371]], "relaxed_in": "r²SCAN", "before_relaxation": {"source": "a calculated one from the Materials Project", "space_group": "R3m", "cell": {"a": 10.105, "c": 16.43}, "sites": [["Mg", "9b", 0.1664, 0.8336, 0], ["Si", "3a", 0, 0, 0.0964], ["Si", "3a", 0, 0, 0.2401], ["Si", "3a", 0, 0, 0.6232], ["Si", "9b", 0.1318, 0.8682, 0.2742], ["Si", "9b", 0.2021, 0.7979, 0.727], ["B", "9b", 0.0967, 0.9033, 0.5648], ["B", "9b", 0.1479, 0.8521, 0.3979], ["B", "9b", 0.1897, 0.8103, 0.6033], ["B", "9b", 0.2473, 0.7527, 0.438], ["B", "18c", 0.0035, 0.1769, 0.8668], ["B", "18c", 0.0082, 0.3031, 0.5512], ["B", "18c", 0.0438, 0.371, 0.4494], ["B", "18c", 0.1561, 0.4879, 0.1359], ["C", "3a", 0, 0, 0.7351]]}}, "values": {"formation_energy_eV_per_atom": -0.137, "energy_above_hull_meV_per_atom": 0, "cohesive_energy_eV_per_atom": 5.8, "band_gap_eV": 1.22, "gap_is_direct": true, "least_direct_gap_eV": 1.22, "density_g_per_cm3": 2.51, "volume_Å3_per_atom": 9.81, "magnetic_order": "none", "dimensions_of_bonding": 3, "is_polar": true, "nearest_neighbours_Å": {"B–C": 1.62, "B–B": 1.71, "Si–C": 1.82, "Si–B": 1.94, "Si–Si": 2.35, "Mg–B": 2.67}, "neighbours": {"Mg": "12 B at 2.67 to 2.99 Å and 6 Si (4 at 2.83 to 2.84 and 2 at 3.28 to 3.33 Å)", "Si1 and Si2": "4 Si at 2.35 to 2.37 Å and 3 Mg at 3.28 to 3.33 Å", "Si3": "1 C at 1.82 Å and 3 B at 1.94 Å [SiCB₃ tetrahedron, angles 98 to 119°]", "Si4 and Si5": "3 B at 2.03 to 2.05 Å, 1 Si at 2.36 to 2.37 Å and 2 Mg at 2.83 to 2.84 Å", "B1": "5 B (3 at 1.75 and 2 at 1.82 Å) and 1 Si at 1.94 Å", "B2": "5 B (2 at 1.78, 2 at 1.81 and 1 at 1.85 Å), 1 Si at 2.04 Å and 2 Mg at 2.99 Å", "B3": "5 B (1 at 1.75, 2 at 1.77 and 2 at 1.81 Å), 1 Si at 2.04 Å and 2 Mg at 2.89 Å", "B4": "1 C at 1.62 Å and 5 B (2 at 1.80, 2 at 1.81 and 1 at 1.85 Å)", "B5": "6 B at 1.71 to 1.82 Å and 1 Mg at 2.67 Å", "B6 and B7": "5 B at 1.75 to 1.82 Å, 1 Si at 2.03 to 2.05 Å and 1 Mg at 2.74 to 2.86 Å", "B8": "6 B at 1.78 to 1.82 Å and 1 Mg at 2.79 Å", "C": "3 B at 1.62 Å and 1 Si at 1.82 Å"}, "lowest_mixture_of_other_formulas": [{"formula": "MgSi2B12", "space_group": "Pnma", "share_of_atoms": 0.918, "formation_energy_eV_per_atom": -0.133, "structure_is_from": "the Materials Project"}, {"formula": "SiC", "space_group": "P6_3mc", "share_of_atoms": 0.041, "formation_energy_eV_per_atom": -0.3, "structure_is_from": "the Materials Project"}, {"formula": "Si", "share_of_atoms": 0.041}], "energy_above_that_mixture_meV_per_atom": -2}, "notes_on_the_results": {"notes": ["The formation energy is relative to hcp Mg, diamond Si, α-rhombohedral B and graphite.", "No moments survive from a start with parallel spins.", "The band gap is direct, at the zone-boundary point k = (0.5, 0, 0.5). Here k is in the reciprocal axes of the conventional cell."]}, "run_times": {"relaxation_and_ground_state": ["The learned potential PET-MAD, first guess at the structure, which DFT may not use (49 atoms): 13 s on 4 vCPUs (Intel Xeon).", "r²SCAN single point, 2 runs (49 atoms): 35 s (108 k-points) and 51 s (3×3×3 k-mesh, spin-polarised) on 4 vCPUs.", "r²SCAN relaxation (49 atoms, 3×3×3 k-mesh, 6 steps): 10 s on 16 vCPUs (Intel Xeon).", "r²SCAN single point with band energies, 3 runs (49 atoms, 3×3×3 k-mesh): from 29 s (bands at 11 k-points) to 39 s (bands at 18 k-points) on 4 vCPUs, summing to 1.7 min.", "Together these used 16 vCPU-minutes."]}}